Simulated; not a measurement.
{"formula": "La5Mo2O12", "space_group": "P1", "property": "magnetic ordering temperature, exchange couplings and magnons", "method": {"name": "r²SCAN linear response, with a classical Monte Carlo", "program": "The DFT code and UppASD 6.0.2"}, "notes": ["The spins are turned slightly, with all the electrons free to relax, and the energy is mapped on E = −Σ J e·e over pairs of unit vectors, so a positive J favours parallel spins.", "The magnons are from linear spin-wave theory without anisotropy.", "The response leaves out the U with which the crystal was relaxed.", "The Curie–Weiss temperature is much rougher than an ordering temperature, and can have the wrong sign where couplings compete.", "A coupling's neighbours are the number of such pairs that an atom of its first site has, on average.", "An element's sites are numbered as they come in the structure.", "The remaining notes are on the crystal's structure and ground state.", "The gap in r²SCAN+U may be too narrow, but a U on Mo or W can also open a gap in a crystal that is really a metal.", "r²SCAN+U can choose the wrong magnetic order, or give one to a crystal that really has none.", "With a U, an order of the d orbitals can distort a crystal far more than it really does."], "caution": "Some of these results are doubtful; see the notes after them.", "structure": {"cell": {"a": 6.127, "b": 7.141, "c": 7.823, "alpha": 105.71, "beta": 90.06, "gamma": 115.33}, "sites": [["La", "1a", 0, 0, 0], ["La", "1a", 0.0043, 0.9998, 0.5273], ["La", "1a", 0.3819, 0.7656, 0.7167], ["La", "1a", 0.388, 0.7633, 0.1893], ["La", "1a", 0.6922, 0.3826, 0.8552], ["Mo", "1a", 0.4666, 0.3814, 0.359], ["Mo", "1a", 0.9382, 0.3821, 0.3531], ["O", "1a", 0.1005, 0.6964, 0.9384], ["O", "1a", 0.1214, 0.7045, 0.4385], ["O", "1a", 0.2001, 0.3802, 0.525], ["O", "1a", 0.2096, 0.3842, 0.1835], ["O", "1a", 0.2857, 0.0764, 0.2803], ["O", "1a", 0.2895, 0.0734, 0.7811], ["O", "1a", 0.5914, 0.6868, 0.4321], ["O", "1a", 0.5987, 0.6924, 0.9354], ["O", "1a", 0.6912, 0.3846, 0.541], ["O", "1a", 0.6982, 0.3781, 0.1764], ["O", "1a", 0.7858, 0.0676, 0.7757], ["O", "1a", 0.7995, 0.0592, 0.2827]], "relaxed_in": "r²SCAN+U (U = 2.7 eV on Mo)", "starting_structure": "a calculated one from the Alexandria database"}, "values": {"neel_temperature_K": null, "mean_field_temperature_K": 468, "curie_weiss_temperature_K": -214, "model_keeps_the_order": true, "magnon_bandwidth_meV": 296, "fastest_magnon_speed_km_per_s": 41, "slowest_magnon_speed_km_per_s": 1.8, "mean_spins_with_what_they_induce_μB": {"Mo1": 0.63, "Mo2": 1.53}, "chief_couplings": [{"pair": "Mo1–Mo2", "distance_Å": 2.89, "neighbours": 1, "spins": "opposed", "J_meV": -105.7}, {"pair": "Mo1–Mo2", "distance_Å": 3.24, "neighbours": 1, "spins": "parallel", "J_meV": 18.5}, {"pair": "Mo1–Mo2", "distance_Å": 9.02, "neighbours": 1, "spins": "parallel", "J_meV": 1.2}, {"pair": "Mo1–Mo2", "distance_Å": 9.02, "neighbours": 2, "spins": "half opposed", "J_meV": 0.0}, {"pair": "Mo2–Mo2", "distance_Å": 6.13, "neighbours": 2, "spins": "opposed", "J_meV": 3.4}, {"pair": "Mo2–Mo2", "distance_Å": 7.82, "neighbours": 2, "spins": "parallel", "J_meV": 0.05}]}, "ground_state": {"method": "r²SCAN+U", "program": "dft", "energy_above_hull_meV_per_atom": 0, "magnetic_order": "antiferromagnetic"}, "notes_on_the_results": {"notes": ["In this calculation it is an insulator.", "All of one atom's couplings add up to: Mo1 +123, Mo2 +119 meV. In such a sum each counts as positive where it favours this order. The model fades them out between 7 and 14 Å, and each sum is of the faded ones, though the chief couplings are given whole. In the model, parallel spins lie 101 meV per spin above this order, with the structure held.", "In the model this order is stable against every small turn, so no spiral, canting or other order lies lower.", "In a classical Monte Carlo (UppASD) it orders at 17 K, against 468 K in mean field. Its couplings of over a twentieth of the strongest join the spins only into chains. The Monte Carlo's figure then rests on what little holds the order together, and on the shape of the sample that was simulated, so it isn't given as a value. Whether and where the real crystal orders would also depend on quantum fluctuations and on the anisotropy, which is left out.", "The response is on a k-mesh of 60 points, with a smearing of 0.05 eV.", "With the same couplings, quantum spins that all had one S would have mean-field and Curie–Weiss temperatures (S + 1)/S times as large as these classical ones. But the model's moments differ in size, and if the real spins do too, no such factor holds.", "The remaining notes are on the crystal's structure and ground state.", "The crystal's structure is within 0.1 Å of space group C2.", "The crystal's relaxation began in space group C2/m with 19 atoms in the primitive cell, and didn't keep that symmetry.", "A U works against bonds between atoms of Mo or W, and favours moments in their place: in our tests with r²SCAN, it removed the pairs of MoO₂'s measured structure, and took the real La₂Mo₂O₇ from 9 to 67 meV per atom above the hull. Here such atoms have moments and lie near enough to bond, so those moments, the structure and any gap may be false, and the crystal may seem more stable than it is."]}, "run_times": {"this_property": ["r²SCAN single point (38 atoms, 32 k-points, spin-polarised, light settings): 74 s on 16 vCPUs (AMD EPYC).", "r²SCAN single point with exchange couplings (38 atoms, 60 k-points, spin-polarised): 8.2 min on 16 vCPUs (Intel Xeon).", "UppASD, classical Heisenberg Monte Carlo temperature scan with the model's ground state and spin waves (4 spins and 148 couplings per cell, supercells of some thousands of spins): 3.2 min on 2 vCPUs (AMD EPYC).", "Together these used 2.6 vCPU-hours."]}}